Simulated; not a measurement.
{"formula": "TiAl", "space_group": "P4/mmm", "property": "the elastic constants, and the bulk, shear and Young's moduli", "method": {"name": "small strains, starting from the crystal as relaxed in vdW-DF2", "program": "VASP 6.6.1", "run_in": "vdW-DF2", "as_run": ["VASP strained the relaxed crystal, in vdW-DF2."], "in_general": "The cell is strained slightly along each independent direction, its atoms are relaxed, and the elastic constants are read from the stresses, in the ground state's own method and magnetic order. The moduli are Hill's means for a dense polycrystal at 0 K. They say how a perfect crystal gives at first, and nothing of when it yields or breaks. Our DFT code, VASP or ABINIT gives the forces and stresses, and our own scripts fit the constants to them. Outside our DFT code they also relax the atoms, and they correct VASP's stress for its cutoff."}, "notes": ["VASP strained the relaxed crystal, in vdW-DF2."], "values": {"bulk_modulus_in_GPa": 106, "shear_modulus_in_GPa": 64, "Young's_modulus_in_GPa": 161}, "structure": {"cell": {"a": 2.846, "c": 4.117}, "sites": [["Ti", "1a", 0, 0, 0], ["Al", "1d", 0.5, 0.5, 0.5]], "relaxed_in": "vdW-DF2", "starting_structure": "a calculated one from the Materials Project"}, "notes_on_the_results": {"notes": ["Elastic constants in GPa (atoms relaxed under strains of about 2%, x along a and y in the plane of a and b): C₁₁ = 189, C₁₂ = 55.3, C₁₃ = 77.6, C₃₃ = 159, C₄₄ = 99.8, C₆₆ = 39.3.", "A polycrystal, by Hill's mean: bulk modulus 106 GPa, shear modulus 64.5 GPa, Young's modulus 161 GPa, Poisson's ratio 0.25."]}, "run_times": {"this_calculation": ["The learned potential PET-OMat, finite-difference Hessian to precondition DFT's relaxation, 4 runs (2 atoms): 1 s each on 4 vCPUs (AMD EPYC), summing to 4 s.", "VASP, vdW-DF2 relaxation in a fixed cell for the elastic constants, 4 runs (2 atoms, 16,820 k-points, 1 step): 2.2 to 9.8 min each on 16 vCPUs, summing to 22 min.", "Together these used 5.8 vCPU-hours."]}}